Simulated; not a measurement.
{"formula": "CoIr5", "space_group": "Amm2", "property": "electric field gradients and quadrupole couplings", "method": {"name": "r²SCAN", "program": "dft", "known_error": "These runs use the DFT code's usual PAW data, as the ground state did."}, "notes": ["The gradients are for atoms at rest. Vzz is the tensor's principal value of largest size. A coupling is the size of eQVzz/h, for the isotope's tabulated quadrupole moment Q (Stone, IAEA, INDC(NDS)-0833, 2021). A site's number counts its element's sites in the structure's order.", "Spin–orbit coupling is left out, which can move the gradients at and beside Ir. In our tests it moved some heavy elements' by next to nothing, and Bi's in Bi₂Se₃ by over half.", "The gradients are those of the magnetic state, whose order, uneven filling of the orbitals or slight distortion can give a site a gradient or an asymmetry that the structure's symmetry forbids. Where it makes a site's atoms differ, the largest is given. An NQR line leaves out the hyperfine field of that order, which would split it.", "The remaining notes are on the crystal's structure and ground state.", "r²SCAN puts the magnetic metals Cr, Fe and Co too low in energy beside many of their compounds, so one that has been made can seem unstable, most of all where that element is among its competing phases.", "r²SCAN can give a metal moments that are too large, or that the real one lacks, and can choose the wrong order."], "caution": "Some of these results are doubtful; see the notes after them.", "values": {"sites": {"Co": {"Vzz_1e21_V_per_m2": 1.04, "asymmetry": 0.51, "isotope": "59Co", "quadrupole_coupling_size_MHz": 10.6, "highest_NQR_line_MHz": 2.21}, "Ir1": {"Vzz_1e21_V_per_m2": -2.85, "asymmetry": 0.75, "Vzz_axis": "along b (towards a neighbouring Ir)", "isotope": "191Ir", "quadrupole_coupling_size_MHz": 56.3, "highest_NQR_line_MHz": 30.7}, "Ir2": {"Vzz_1e21_V_per_m2": -2.27, "asymmetry": 0.62, "Vzz_axis": "along b (towards a neighbouring Ir)", "isotope": "191Ir", "quadrupole_coupling_size_MHz": 44.9, "highest_NQR_line_MHz": 23.8}, "Ir3": {"Vzz_1e21_V_per_m2": -2.27, "asymmetry": 0.77, "Vzz_axis": "along c", "isotope": "191Ir", "quadrupole_coupling_size_MHz": 44.8, "highest_NQR_line_MHz": 24.6}, "Ir4": {"Vzz_1e21_V_per_m2": -5.12, "asymmetry": 0.18, "Vzz_axis": "along b (towards a neighbouring Ir)", "isotope": "191Ir", "quadrupole_coupling_size_MHz": 101, "highest_NQR_line_MHz": 50.8}, "Ir5": {"Vzz_1e21_V_per_m2": -2.23, "asymmetry": 0.57, "Vzz_axis": "along c", "isotope": "191Ir", "quadrupole_coupling_size_MHz": 43.9, "highest_NQR_line_MHz": 23.1}}}, "structure": {"cell": {"a": 4.338, "b": 2.717, "c": 14.057}, "sites": [["Co", "2a", 0, 0, 0], ["Ir", "2a", 0, 0, 0.3358], ["Ir", "2a", 0, 0, 0.6628], ["Ir", "2b", 0.5, 0, 0.1072], ["Ir", "2b", 0.5, 0, 0.4454], ["Ir", "2b", 0.5, 0, 0.7777]], "relaxed_in": "r²SCAN", "starting_structure": "a calculated one from the Alexandria database"}, "ground_state": {"method": "r²SCAN", "program": "dft", "energy_above_hull_meV_per_atom": 56, "magnetic_order": "antiferromagnetic"}, "notes_on_the_results": {"notes": ["At Ir2, a coarser mesh of k-points changes the gradient by 12%.", "At Ir3, a coarser mesh of k-points changes the gradient by 19%.", "At Ir4, a coarser mesh of k-points changes the gradient by 6%.", "At Ir5, a coarser mesh of k-points changes the gradient by 6%.", "By Löwdin's projections in the DFT code, Ir1's d orbitals hold 7.88 electrons, and dxy + dx²−y² − (dxz + dyz)/2 − dz² is −0.05, with z along the axis of Vzz; Ir2's d orbitals hold 7.90 electrons, and dxy + dx²−y² − (dxz + dyz)/2 − dz² is −0.03, with z along the axis of Vzz; Ir4's d orbitals hold 7.91 electrons, and dxy + dx²−y² − (dxz + dyz)/2 − dz² is −0.04, with z along the axis of Vzz. These counts move charge from anions to cations, so they compare only between sites with like neighbours, and to about 0.03 electron. A positive imbalance makes Vzz more positive, but uneven p orbitals, which aren't counted, often outweigh it.", "The gradient at Ir1, Ir2, Ir3, Ir4 and Ir5 is less sure than the known error says.", "At Co, a coarser mesh of k-points may change the gradient by up to a quarter, or by 0.04 × 10²¹ V/m² where it is small.", "The remaining notes are on the crystal's structure and ground state.", "Another structure of this formula, one from Alexandria in space group Cmmm, lies 41 meV per atom below the crystal."]}, "run_times": {"this_property": ["r²SCAN single point with electric field gradients, 3 runs (12 atoms, 1,122 k-points, spin-polarised): 60 s to 2.9 min each on 16 vCPUs (Intel Xeon), summing to 5.0 min.", "r²SCAN search for the lowest filling of the orbitals with electric field gradients (12 atoms, 1,122 k-points, spin-polarised): 4.3 min on 16 vCPUs (Intel Xeon).", "r²SCAN single point with electric field gradients on a coarser k-mesh as a check (12 atoms, 540 k-points, spin-polarised): 1.9 min on 4 vCPUs (Intel Xeon).", "r²SCAN single point (12 atoms, 540 k-points, spin-polarised): 55 s on 16 vCPUs (AMD EPYC).", "Together these used 2.9 vCPU-hours."]}}